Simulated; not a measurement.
{"formula": "YCo2Al3", "space_group": "Cmcm", "property": "orbital make-up of the electronic states", "method": {"name": "r²SCAN, with Löwdin's projections of the states", "program": "our DFT code", "known_error": "In our tests on 61 crystals, our DFT code and VASP agreed within 0.05 eV on a centre and 1 point on a share nine times in ten, but another choice of orbitals often changes a share by 10 to 60% of itself, and typically moves a centre by 0.1 eV, or by 0.3 for an early metal's d and 0.7 for a metal's p."}, "notes": ["Our DFT code projects the states on free atoms' orbitals, made orthogonal by Löwdin's method, and our own script averages over energy, so counts and shares are approximate.", "A shell's centre is the mean energy of the middle 80% of its filled states, over all its element's atoms, and its marks are the means around their 10% and 90% points. Its count includes its share of the bonds, so a formally empty shell has one too.", "Energies are from the Fermi level, and states are counted down to −12 eV, or −17 for Y 4d and Al 3p. A shell may have gaps between its marks, so its centre is a mean and needn't be a level. Weight in a distant band can pull a mark far out, and the centre too.", "Densities of states are of both spins, and are converged to about 5%, except beside narrow peaks and in dips. Those at the Fermi level are averaged over about 0.1 eV, so beside a steep edge they take in its tail.", "The rest of the states lies in shells that aren't named, such as most elements' outer s, or in no orbital, as between the atoms. Most metals' empty p shells aren't projected on, so their neighbours' counts and shares take in part of that weight.", "The d shell of Y is wide enough to take in part of the neighbours' states, so its weight in the filled states and at the Fermi level can be too high.", "The remaining notes are on the crystal's structure and ground state.", "r²SCAN puts the magnetic metals Cr, Fe and Co too low in energy beside many of their compounds, so one that has been made can seem unstable, most of all where that element is among its competing phases."], "caution": "The crystal's structure or ground state is in some doubt; see the notes after the results.", "values": {"filled_shells": {"Y 4d": {"electrons_per_atom": 2.1, "centre_eV": -2.19, "lower_mark_eV": -5.8, "upper_mark_eV": -0.4}, "Co 3d": {"electrons_per_atom": 8.0, "centre_eV": -1.65, "lower_mark_eV": -3.2, "upper_mark_eV": -0.5}, "Al 3p": {"electrons_per_atom": 2.3, "centre_eV": -3.24, "lower_mark_eV": -6.9, "upper_mark_eV": -0.9}}, "states_at_the_fermi_level_per_eV_per_atom": 0.6, "mean_states_per_eV_per_atom_in_ranges_from_the_fermi_level": {"−1.5 to 0 eV": 1.17, "−0.3 to 0 eV": 0.69, "0 to 0.3 eV": 0.55, "0 to 1.5 eV": 0.46}, "shares_at_the_fermi_level_percent": {"Co 3d": 53, "Al 3p": 21, "Y 4d": 18, "the rest": 8}, "states_at_the_fermi_level_per_eV_per_atom_of_its_element": {"Y 4d": 0.65, "Co 3d": 0.95, "Al 3p": 0.25}}, "structure": {"cell": {"a": 9.31, "b": 7.757, "c": 5.237}, "sites": [["Y", "4c", 0, 0.1435, 0.25], ["Co", "8e", 0.2851, 0, 0], ["Al", "4c", 0, 0.5314, 0.25], ["Al", "8g", 0.1882, 0.7761, 0.25]], "relaxed_in": "r²SCAN", "starting_structure": "a calculated one from the Alexandria database"}, "ground_state": {"method": "r²SCAN", "program": "our DFT code", "energy_above_hull_meV_per_atom": 82, "magnetic_order": "antiferromagnetic", "kind_of_order_is_decided_in_this_method": false}, "notes_on_the_results": {"notes": ["Within 1.5 eV of the Fermi level the density of states, per eV and atom and averaged over about 0.1 eV, is highest (1.91) at −1.35 eV. It stays above half of that from −2.18 to −0.53 eV, which reaches beyond those 1.5 eV. Within 1.5 eV of the Fermi level it is lowest (0.33) at +1.40 eV.", "The remaining notes are on the crystal's structure and ground state.", "Another structure of this formula, one built by analogy with a form of YNi₂Al₃, in space group P6/mmm, lies 25 meV per atom below the crystal.", "The magnetic order is undecided, since the lowest states are too close to rank with confidence. DFT often gives a metal weak moments that the real one lacks, so this one's may not be real."]}, "run_times": {"this_property": ["Our DFT code, r²SCAN single point with density of states (12 atoms, 252 k-points, 1,573-point k-mesh for the density of states, spin-polarised): 3.7 min on 16 vCPUs (Intel Xeon)."]}}